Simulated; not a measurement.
{"fragment": "BH2", "formula": "BH2", "face": "Co(0001)", "about": "Part of a network of reactions for the thermal atomic layer deposition of Co on itself. The slab was cut from the crystal at rev-vdW-DF2's lattice (a = 2.478, c = 4.003 Å), and is 6.0 Å thick, with its lowest 50% of atoms held. It's a magnet in rev-vdW-DF2, with up to 1.7 μB on an atom, and the learned potentials that proposed its structures take no spin. In rev-vdW-DF2's tests of this slab with Cl, CO and an adatom, a finer k-mesh than the energies' moved an energy of adsorption by up to 0.02 eV (1.2%), a wider cell (where the site was the same) by 0.01 eV (0.7%), and more held layers by 0.02 eV (0.9%), where the percentages are of those energies' mean size. r²SCAN+rVV10 makes the clean slab a stronger magnet than rev-vdW-DF2 does (1.80 μB an atom against 1.67), and can stand apart on it: counted from CH₄ and H₂, it puts a C atom 0.67 eV higher, against at most 0.13 on the pure metals without spin.", "method": "Plane-wave PAW DFT. rev-vdW-DF2 made the structures and vibrations, from starts that learned potentials proposed, and r²SCAN+rVV10, optB88-vdW and RPBE are single points on those structures. optB88-vdW is close kin to rev-vdW-DF2, so their agreement shows little, and RPBE has no dispersion, so it binds large fragments too weakly. A star marks what is adsorbed. Each fragment is alone in its cell on a clean face, where a film that grows is crowded and rough. Energies are electronic, with no zero-point energy unless they say so. The slab is Co64, with its lowest 32 atoms held, in a cell of 0.85 nm² by 22.5 Å, with a dipole correction. Its k-mesh is 2×2 shifted for structures and 3×3 shifted for energies, which are extrapolated from a Gaussian smearing of 0.2 eV. Each energy had a search for lower electronic states. rev-vdW-DF2's also tested for a magnet, and the other methods have spin only where it found one. Free molecules and solids were relaxed in rev-vdW-DF2 too, in cells and meshes of their own, and each method has one cutoff for them and the slab. Atoms count as bonded within 1.22 times the sum of their covalent radii plus 0.1 Å, and hollows of different stacking aren't told apart. Wavenumbers are with the slab held still, so by the reduced mass the stretch of a bond to one of its atoms is too low, by up to about half where that atom is much the lighter.", "search": "The learned potential PET-MAD relaxed 32 starts, which were made by docking it at random sites. It then tried 16 changes to the lowest. Another learned potential relaxed 96 more starts. DFT relaxed 4 of the proposed structures.", "known_errors": ["Against 9 binding energies of H, O and small molecules on Ru, Rh and Ir, derived from measurements, the mean absolute error was 0.33 eV (29% of the mean size) in rev-vdW-DF2, 0.49 (43%) in r²SCAN+rVV10, 0.33 (29%) in optB88-vdW and 0.29 (25%) in RPBE. In rev-vdW-DF2, all of them were too strong. RPBE's error is mostly that of NH₃ and two alkanes, which it binds too weakly or not at all. In rev-vdW-DF2, 7 differences between them of over 0.2 eV (0.61 on average) were 25% off, and 100% had the right sign. So rev-vdW-DF2 missed our pass mark (0.2 eV and 25%, with differences under 50% off and 85% right in sign). Trends between faces are barely tested. No measured case had a halogen, a precursor or a large ligand, or was on Mo or a compound.", "A random 75 early fragments were searched again, about three times as hard and from another seed. In rev-vdW-DF2 that found a state over 0.1 eV lower (3% of a mean formation energy) in 6 of them, by at most 0.8 eV. The larger ones among them had had about 50 to 65 starts on PET-MAD, where later ones have 112."], "formation_energy_eV": {"reaction": "BH3(g) → BH2* + 0.5 H2(g)", "rev-vdW-DF2": -1.73, "r²SCAN+rVV10": -1.65, "optB88-vdW": -1.58, "RPBE": -1.23, "range": "0.50 eV, 32% of their mean size (0.15 eV without RPBE)", "signs": "agree"}, "in_rev-vdW-DF2": {"bonded": "B to 3 Co; H to 1 Co", "bonds_to_the_slab_Å": {"B1–Co(s)": [1.93, 2.09, 2.1], "H3–Co(s)": [1.6]}, "own_bonds_Å": {"B1–H2": 1.2, "B1–H3": 1.36}, "bader_charge_e": -0.22, "bader_charges_e": {"B1": 0.69, "H2": -0.54, "H3": -0.36}, "work_function_eV": {"clean": 5.21, "with_it": 5.18}, "d_band_centre_of_the_bonded_atoms_when_clean_eV": -1.39, "moment_of_the_cell_μB": {"clean": 106.89, "with_it": 105.62}, "largest_move_of_a_slab_atom_Å": 0.06, "wavenumbers_cm-1": "154 291 381 495 512 605 1293 1729 2523", "poses_and_their_eV_above_it_on_the_structures_mesh": [["B to 3 Co; H to 1 Co", 0.0], ["B to 3 Co; H to 1 Co (×2)", 0.12]], "structure_Å": "B1 0.00 0.00 1.45; H2 0.43 0.23 2.55; H3 -1.17 -0.66 1.64; Co(s) -1.15 -0.66 0.04; Co(s) 0.15 1.54 0.04; Co(s) 1.40 -0.63 0.03"}, "run_times": ["a search for a fragment's poses with the learned potential PET-MAD (67 atoms): 170 s on 16 vCPUs (Intel Xeon).", "relaxations with a learned potential, and not DFT (67 atoms): 10 s on one shared H100.", "rev-vdW-DF2 relaxation of a slab, 5 runs (64 to 67 atoms): 82 to 278 s each on 16 vCPUs (AMD EPYC, Intel Xeon).", "rev-vdW-DF2 single point on a slab, with a search for lower electronic states, 3 runs (64 to 67 atoms): 138 to 501 s each on 16 vCPUs (Intel Xeon).", "r²SCAN+rVV10 single point on a slab, with a search for lower electronic states, 2 runs (64 to 67 atoms): 210 to 241 s each on 16 vCPUs (AMD EPYC).", "optB88-vdW single point on a slab, with a search for lower electronic states, 2 runs (64 to 67 atoms): 146 to 277 s each on 16 vCPUs (AMD EPYC, Intel Xeon).", "RPBE single point on a slab, with a search for lower electronic states, 2 runs (64 to 67 atoms): 120 to 124 s each on 16 vCPUs (AMD EPYC).", "rev-vdW-DF2 force constants of an adsorbate by finite differences in the DFT code (67 atoms): 323 s on 16 vCPUs (AMD EPYC)."]}